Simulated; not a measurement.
{"formula": "Al4SiC4", "space_group": "P6_3mc", "property": "point defect", "of": {"defect": "interstitial H"}, "method": {"name": "r²SCAN supercell at one k-point, searched from several starting structures in PBEsol, corrected for its size, and set against HSE06's band edges", "program": "VASP 6.6.1, with our DFT code for the band edges and the permittivity, and pydefect 0.10.1 for the correction", "known_error": "Hydrogen's levels were 0.07 eV from measured ones on average in eight semiconductors; formation energies were 0.5 eV off for Schottky and Frenkel pairs, nearly all in halides, and a like calculation of neutral oxygen vacancies was 0.8 eV off."}, "notes": ["Charges from +1 to −1 were calculated, in a supercell of 126 atoms whose images lie 8.7 Å apart. There, at one mean-value k-point, away from Γ, VASP relaxed eleven defect structures with PBEsol, and then, with r²SCAN, the best at each charge that the defect held. A relaxation stops, often at its first step in the second functional, once it is predicted to gain under 4 meV more in the first or 8 meV in the second, and that gain is counted. One that runs out of steps may have up to 50 meV left. The size correction (after Kumagai and Oba) uses a static permittivity of 13.6 to 16.2 by axis.", "Aligned by the mean electrostatic potential, HSE06's valence-band top lies 0.50 eV below r²SCAN's, and its conduction-band bottom 0.03 eV below r²SCAN's, whose gap is 1.47 eV with the supercell's settings. Unless it is said below, a deep level stays put while those edges move, so its depth changes by that edge's shift.", "H₂ is taken as no richer than at 1000 K and 1 bar, and all else is at 0 K.", "Only its likeliest places were calculated, so a lower one may have been missed. Only the nearest neighbours are listed, so longer bonds may be left out.", "The remaining notes are on the crystal's structure and ground state.", "The gap in r²SCAN is typically 20 to 30% too narrow, by our tests."], "caution": "The crystal's structure or ground state is in some doubt; see the notes after the results.", "structure": {"cell": {"a": 3.276, "c": 21.689}, "sites": [["Al", "2a", 0, 0, 0], ["Al", "2b", "1/3", "2/3", 0.0849], ["Al", "2b", "1/3", "2/3", 0.3035], ["Al", "2b", "1/3", "2/3", 0.8956], ["Si", "2a", 0, 0, 0.1858], ["C", "2a", 0, 0, 0.1], ["C", "2a", 0, 0, 0.3488], ["C", "2b", "1/3", "2/3", 0.2132], ["C", "2b", "1/3", "2/3", 0.9836]], "relaxed_in": "r²SCAN", "starting_structure": "a measured one from the Crystallography Open Database"}, "values": {"host_band_gap_eV": 1.94, "stable_charges": [1, -1], "transition_levels": [{"charges": "+1/-1", "above_valence_band_eV": 1.24, "below_conduction_band_eV": 0.7}], "formation_energy_with_fermi_level_at_valence_band_top_eV": {"+1": 0.27, "-1": 2.75}, "formation_energy_with_fermi_level_in_mid_gap_eV": 1.24, "growth_for_these_energies": {"favours_the_defect": "most", "chemical_potentials_from_elements_at_0_K_eV": {"H": -0.71}, "in_equilibrium_with": ["H₂ gas at 1000 K and 1 bar"]}}, "ground_state": {"method": "r²SCAN", "program": "our DFT code", "energy_above_hull_meV_per_atom": 51, "magnetic_order": "none"}, "notes_on_the_results": {"notes": ["The level (+1/−1) takes more than one electron at once (negative U), and there the charge 0 lies 0.67 eV higher by a hydrogen-like estimate.", "At a charge of +1, it has 1 C at 1.11 Å. At a charge of −1, it has 3 Al at 1.77 Å.", "The remaining notes are on the crystal's structure and ground state.", "Learned potentials relaxed some other structures of this formula and put them higher, and DFT didn't calculate them, so one may still be lower."]}, "run_times": {"this_property": ["Our DFT code, r²SCAN single point (18 atoms, 98 k-points): 9 s on 4 vCPUs (Intel Xeon).", "Our DFT code, HSE06 single point (18 atoms, 128 k-points): 42 s on 16 vCPUs (AMD EPYC).", "Our DFT code, r²SCAN single point with band energies (18 atoms, 162 k-points, bands at 4 k-points): 12 s on 4 vCPUs (AMD EPYC).", "Our DFT code, r²SCAN DFPT Γ-point phonons, permittivity and Born charges with their ground state (18 atoms, 128 k-points, further k-points of its own for the field's response): 30 s on 16 vCPUs (AMD EPYC).", "pydefect, finite-size charge corrections, 11 runs: 2 to 4 s each on 4 vCPUs (AMD EPYC), summing to 31 s.", "Its runs, timed or not, include those on the perfect crystal, and any on an element, but not those behind its hull of competing phases."]}}